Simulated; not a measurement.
{"formula": "Ag4(SO4)Te", "space_group": "P2_13", "property": "surface energy and band edges", "of": {"face": "(1 1 0)", "termination": "half a plane of O, with Ag at 0.87 Å, half a plane of S2O4 at 1.22 Å, O at 1.64 Å, Ag at 2.31 Å, half a plane of O at 2.44 Å and AgO at 2.62 Å beneath it as cut"}, "method": {"name": "r²SCAN on a slab", "program": "dft"}, "notes": ["The cut isn't flat, but goes round some atoms.", "The cut breaks 13.0 Ag–O (2.39 to 2.70 Å), 5.6 Ag–Ag (2.81 to 2.95 Å) and 3.7 Ag–Te (2.83 Å) bonds per nm², for the two new faces together.", "The slab is bare and stoichiometric. A learned potential (PET-OMat) chose its cut and starting positions, from which r²SCAN relaxed it, with its middle held.", "The values leave out spin–orbit coupling.", "The remaining notes are on the crystal's structure and ground state.", "r²SCAN puts Cu's and Ag's filled d levels too high, so such a compound's gap is typically 0.8 to 1.5 eV too narrow, and can close."], "caution": "Some of these results are doubtful; see the notes after them.", "values": {"surface_energy_J_per_m2": null, "ionisation_energy_eV": null, "electron_affinity_eV": null}, "structure": {"cell": {"a": 8.741}, "sites": [["Ag", "4a", -0.0093, -0.0093, -0.0093], ["Ag", "12b", 0.0256, 0.0976, 0.2919], ["Te", "4a", 0.6791, 0.6791, 0.6791], ["S", "4a", 0.3737, 0.3737, 0.3737], ["O", "4a", 0.2769, 0.2769, 0.2769], ["O", "12b", 0.0395, 0.5127, 0.7799]], "relaxed_in": "r²SCAN", "starting_structure": "a calculated one from the Materials Project", "slab": {"atoms": 80, "thickness_A": 12.4, "surface_cell": {"a": 8.74, "b": 12.36, "gamma": 90.0}}}, "ground_state": {"method": "r²SCAN", "program": "dft", "energy_above_hull_meV_per_atom": 0, "magnetic_order": "none"}, "notes_on_the_results": {"notes": ["More than 3.5 Å below the face, neighbouring atoms move 0.6 Å against each other as the slab relaxes, so it may no longer be a piece of this crystal. So its figures are unreliable, and none is given as a value.", "The remaining notes are on the crystal's structure and ground state.", "The crystal's relaxation moved far from the starting structure."], "on_the_method": {"known_error": "None applies, since it gives no value."}}, "run_times": {"this_property": ["The learned potential PET-OMat, first guess at the structure, which DFT may not use (40 atoms): 12 s on 4 vCPUs (AMD EPYC).", "The learned potential PET-OMat, screening and relaxations of candidate slabs, 4 runs: from 4.0 min (at most 128 atoms, 1 face) to 8.8 min (at most 128 atoms, 6 faces) on 16 vCPUs, summing to 22 min.", "r²SCAN relaxation in a fixed cell (80 atoms, 4 k-points, cell with vacuum, 11 steps): 7 s on one H100 GPU.", "r²SCAN relaxation in a fixed cell, 8 runs (cell with vacuum): from 65 s (80 atoms, 4 k-points, 9 steps) to 5.8 min (120 atoms, 6 k-points, 9 steps) on 16 vCPUs (AMD EPYC), summing to 23 min.", "r²SCAN single point, 13 runs: from 42 s (80 atoms, 9 k-points, cell with vacuum) to 5.2 min (160 atoms, 25 k-points, cell with vacuum) on 16 vCPUs (AMD EPYC), summing to 27 min.", "r²SCAN single point, 4 runs (40 atoms): from 27 s (3×3×3 k-mesh) to 85 s (72 k-points) on 4 vCPUs, summing to 3.5 min.", "r²SCAN single point, 2 runs: 5 s (80 atoms, 9 k-points, cell with vacuum) and 10 s (40 atoms, 325 k-points) on one H100 GPU.", "r²SCAN single point with band energies, 4 runs (cell with vacuum): from 5.0 min (120 atoms, 9 k-points, bands at 16 k-points) to 7.1 min (120 atoms, 12 k-points, bands at 14 k-points) on 16 vCPUs (AMD EPYC), summing to 25 min.", "r²SCAN single point with band energies (40 atoms, 3×3×3 k-mesh, bands at 1 k-point): 30 s on 4 vCPUs (AMD EPYC).", "HSE06 single point with band energies (40 atoms, 3×3×3 k-mesh, bands at 1 k-point): 77 s on 32 vCPUs (AMD EPYC).", "HSE06 single point (80 atoms, 4 k-points, cell with vacuum): 39 min on 32 vCPUs (AMD EPYC).", "Together these used 48 vCPU-hours and 21 s of an H100.", "These runs were for 6 cuts of its faces together."]}}